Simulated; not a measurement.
{"reaction": "[Zr(nPr)4]2 → 2 Zr(nPr)4", "what": "Splitting the dimer of tetrapropylzirconium, in the gas", "ligands": {"nPr": "propyl"}, "about": "Each species is calculated as one uncharged molecule in vacuum, in its lowest form found, whatever its form in a real solid, liquid or vapour. Molecules are chosen to fill series, and some have never been made.", "series": ["Splitting the dimer of M(nPr)4, in the gas", "Splitting the dimer of ZrZ4, in the gas"], "method": {"program": "The DFT code, in Gaussian basis sets, with all electrons and scalar relativity (X2C).", "structures": "Shapes, conformers and spins were searched with the learned potential OrbMol-v2. The lowest few of each spin were then relaxed in PBE0-D3(BJ), which also gave the harmonic vibrations. That used x2c-TZVPPall on C and H, and the energies' basis on other atoms.", "energies": "Single points on those structures, each with a search for lower electronic states, in x2c-TZVPPall (quadruple zeta from K on) with added diffuse functions, and with no counterpoise correction. Open shells are unrestricted, and so is a singlet where that lowers it. Each species has the spin that is lowest in ωB97M-V, which is the main method. ωB97M(2) is a double hybrid.", "thermal_terms": "An ideal gas at 1 bar, of rigid rotors with PBE0-D3(BJ)'s unscaled harmonic vibrations. The entropy of modes under about 100 cm⁻¹ is damped by Grimme's formula. Only one conformer counts, so entropies and free energies of floppy molecules are rough. All the methods share these terms, and the spin–orbit shift.", "charges_and_bond_orders": "Intrinsic charges and spin populations come from the DFT code's own form of intrinsic atomic orbitals, and bond orders are Wiberg–Mayer indices in similar orbitals.", "spin_orbit_coupling": "Its shift is that of self-consistent two-component PBE0, in a triple-zeta basis with spin–orbit core potentials on heavy atoms. A light degenerate radical has its first-order lowering instead, and a free F, Cl or Br atom has its hydride's shift plus that lowering (an atom's from the DFT code's built-in PBE atom)."}, "check_against_measurements": "This reaction counts as unchecked, as the check had too few cases like it. On 20 measured enthalpies of splitting dimers (halides of Li, Na, K, Al, Ga, In, Sn and Fe, and Al2Me6), ωB97M-V is off by a mean of 5 kJ/mol (3.1%), and passes the marks that were set beforehand.", "check_of_the_search": "Of 139 random reactions that were searched again, with 2.5 times the effort and other random starts, 0 of 263 species and 2 of 32 saddles came out over 4 kJ/mol lower. The largest fall in a barrier was 41 kJ/mol (13%). The reaction enthalpies moved by a mean of 0.1 kJ/mol (0.04%). That leaves out 1 whose repeat hadn't ended.", "products_less_reactants": {"enthalpy_at_298_K_kJ_per_mol": {"ωB97M-V": 73.7, "PBE0-D3(BJ)": 63.9, "r²SCAN-D4": 53.9, "ωB97M(2)": 84.4}, "agreement": "The 4 values agree on its sign. They span 30 kJ/mol, or 41% of ωB97M-V's.", "its_parts_kJ_per_mol": {"ωB97M-V electronic energy": 85.8, "spin–orbit shift": -0.1, "PBE0-D3(BJ) zero-point energy": -13.9, "heating to 298 K": 1.9}, "PBE0-D3(BJ)_entropy_at_298_K_J_per_mol_K": 247, "ωB97M-V_Gibbs_energy_at_1_bar_kJ_per_mol": {"298 K": 0, "500 K": -49, "700 K": -98}, "D3(BJ)_dispersion's_part_of_PBE0's_value_kJ_per_mol": 57.0}, "ceilings_on_the_rate": {"method": "A rough ceiling, as no path was searched: the equilibrium constant, times the rate at which the two products would rejoin if every collision of hard spheres 5 Å across did so, and at most kT/h. A barrier to rejoining, a change of spin or the need to line up makes the real rate lower, perhaps by powers of ten. It's the forward rate alone, in the high-pressure limit, so a small molecule at a reactor's pressure can be far slower, and a surface far faster. The rates aren't checked against measurements, and an error of 10 kJ/mol changes one 8-fold at 300 °C. The methods share their entropies, whose error can be tenfold too, and isn't in the spread.", "200 °C": {"log10_of_the_rate_per_s": {"ωB97M-V": 13.0, "PBE0-D3(BJ)": 13.0, "r²SCAN-D4": 13.0, "ωB97M(2)": 12.8}, "spread_across_methods_in_powers_of_ten": 0.2, "at the cap that kT/h sets": ["ωB97M-V", "PBE0-D3(BJ)", "r²SCAN-D4"]}, "300 °C": "In every method it's at the cap that kT/h sets, 10^13.1 per s, so the energies don't limit it.", "400 °C": "In every method it's at the cap that kT/h sets, 10^13.1 per s, so the energies don't limit it."}, "species": [{"species": "[Zr(nPr)4]2", "name": "tetrapropylzirconium dimer", "formula": "C24H56Zr2", "spin": "singlet", "starts_relaxed": {"by the learned potential": 144, "by DFT, until clearly higher": 4}, "in_PBE0-D3(BJ)": {"bonds_to_the_centre": [{"ligand": "nPr", "count": 5, "distances_Å": {"Zr–C": 2.238}, "bond_order": 0.81, "relaxed_force_constant_N_per_m": 145, "ligand's_intrinsic_charge_e": -0.36}, {"ligand": "nPr", "count": 1, "binds": "bridging", "distances_Å": {"Zr–C": [2.376, 2.45]}, "sum_of_those_bonds'_orders": 0.9, "ligand's_intrinsic_charge_e": -0.25}, {"ligand": "nPr", "count": 1, "distances_Å": {"Zr–C": 2.25}, "bond_order": 0.8, "relaxed_force_constant_N_per_m": 148, "ligand's_intrinsic_charge_e": -0.37}, {"ligand": "nPr", "count": 1, "binds": "bridging", "distances_Å": {"Zr–C": [2.455, 2.457]}, "sum_of_those_bonds'_orders": 0.86, "ligand's_intrinsic_charge_e": -0.28}], "angles_degrees": {"C–Zr–C": [75, 80, 96, 98, 99, 107, 122, 130, 155]}, "distance_between_the_centres_Å": 3.151, "bond_order_between_the_centres": 0.15, "centre's_charge_e": {"intrinsic": 1.32, "Bader": 2.17}, "dipole_moment_D": 3.25, "highest_filled_level_eV": -6.33, "orbital_gap_eV": 4.96, "zero_point_energy_kJ_per_mol": 1938.0, "entropy_at_298_K_J_per_mol_K": 1039, "strongest_harmonic_infrared_bands_[cm⁻¹,km/mol]": [[3015, 144], [3032, 260], [3047, 155], [3109, 313], [3114, 117]], "atoms_Å": "Zr 0.000 0.000 0.000; C 2.295 3.352 -4.654; C 2.111 1.920 -4.172; C 0.668 1.542 -3.891; H 1.734 3.527 -5.576; H 3.345 3.586 -4.849; H 1.925 4.059 -3.907; H 2.717 1.777 -3.270; H 2.532 1.237 -4.920; H 0.092 1.585 -4.837; H 0.202 2.308 -3.252; C 3.782 -1.593 -2.381; C 2.352 -1.178 -2.703; C 1.701 -0.323 -1.627; H 4.209 -2.207 -3.177; H 4.413 -0.712 -2.253; H 3.818 -2.166 -1.452; H 1.764 -2.095 -2.870; H 2.355 -0.641 -3.659; H 2.238 0.626 -1.518; H 1.905 -0.875 -0.680; C 0.656 4.559 -0.567; C 0.967 3.072 -0.474; C -0.271 2.188 -0.366; H 0.034 4.766 -1.441; H 1.564 5.161 -0.649; H 0.105 4.897 0.314; H 1.546 2.781 -1.357; H 1.630 2.901 0.382; H -0.940 2.375 -1.217; H -0.860 2.485 0.521; C -4.491 -0.317 1.367; C -3.325 -0.101 0.412; C -1.966 -0.417 1.012; H -4.389 0.312 2.255; H -4.526 -1.356 1.705; H -5.451 -0.084 0.897; H -3.344 0.937 0.061; H -3.485 -0.713 -0.481; H -1.965 -1.441 1.412; H -1.804 0.229 1.897; Zr -0.240 -0.353 -3.122; C -0.194 -3.876 -6.218; C -0.190 -3.205 -4.851; C -0.159 -1.685 -4.912; H -0.217 -4.966 -6.135; H 0.696 -3.599 -6.788; H -1.066 -3.564 -6.798; H -1.073 -3.535 -4.292; H 0.673 -3.571 -4.282; H -1.049 -1.319 -5.454; H 0.702 -1.347 -5.507; C 3.321 -0.880 3.228; C 2.632 -0.982 1.874; C 1.323 -0.211 1.789; H 4.257 -1.445 3.250; H 2.676 -1.264 4.021; H 3.551 0.161 3.467; H 2.451 -2.039 1.647; H 3.320 -0.628 1.098; H 1.512 0.864 1.969; H 0.651 -0.524 2.602; C -0.780 -4.052 0.111; C -0.006 -2.808 -0.295; C -0.740 -1.938 -1.315; H -0.992 -4.673 -0.761; H -0.225 -4.655 0.833; H -1.736 -3.776 0.562; H 0.237 -2.270 0.644; H 0.970 -3.094 -0.698; H -0.565 -2.445 -2.286; H -1.819 -2.013 -1.170; C -4.840 -0.068 -3.372; C -3.430 -0.644 -3.392; C -2.348 0.379 -3.055; H -4.934 0.750 -4.090; H -5.074 0.335 -2.383; H -5.592 -0.822 -3.616; H -3.386 -1.484 -2.690; H -3.240 -1.081 -4.379; H -2.361 1.187 -3.805; H -2.586 0.868 -2.103"}}, {"species": "Zr(nPr)4", "name": "tetrapropylzirconium", "formula": "C12H28Zr", "spin": "singlet", "starts_relaxed": {"by the learned potential": 64, "by DFT, until clearly higher": 2}, "in_PBE0-D3(BJ)": {"bonds_to_the_centre": [{"ligand": "nPr", "count": 4, "distances_Å": {"Zr–C": 2.227}, "bond_order": 0.86, "relaxed_force_constant_N_per_m": 169, "ligand's_intrinsic_charge_e": -0.36}], "angles_degrees": {"C–Zr–C": [107, 108, 109, 111, 113]}, "centre's_charge_e": {"intrinsic": 1.44, "Bader": 2.18}, "dipole_moment_D": 0.37, "highest_filled_level_eV": -6.66, "orbital_gap_eV": 5.85, "zero_point_energy_kJ_per_mol": 962.0, "entropy_at_298_K_J_per_mol_K": 643, "strongest_harmonic_infrared_bands_[cm⁻¹,km/mol]": [[3010, 109], [3021, 131], [3032, 116], [3091, 122], [3115, 175]], "atoms_Å": "Zr 0.000 0.000 0.000; C 0.342 -0.851 -3.381; C 1.397 -1.483 -2.484; C 0.882 -1.742 -1.071; H 0.707 -0.703 -4.399; H 0.029 0.133 -3.010; H -0.552 -1.477 -3.434; H 2.274 -0.827 -2.445; H 1.748 -2.410 -2.953; H 1.668 -2.174 -0.435; H 0.077 -2.495 -1.102; C 3.310 1.320 -0.494; C 2.223 1.983 -1.326; C 0.863 1.950 -0.638; H 3.098 0.258 -0.324; H 3.395 1.795 0.487; H 4.287 1.379 -0.978; H 2.528 3.013 -1.547; H 2.159 1.484 -2.299; H 0.097 2.451 -1.248; H 0.911 2.523 0.304; C -0.015 0.610 4.557; C -0.385 0.720 3.083; C 0.412 -0.211 2.174; H -0.181 -0.407 4.921; H -0.604 1.291 5.176; H 1.041 0.844 4.708; H -0.248 1.761 2.765; H -1.456 0.521 2.971; H 1.491 -0.028 2.303; H 0.253 -1.260 2.468; C -2.827 2.322 0.342; C -2.914 1.244 -0.727; C -2.197 -0.042 -0.325; H -1.791 2.616 0.538; H -3.370 3.224 0.053; H -3.247 1.967 1.287; H -2.492 1.630 -1.662; H -3.971 1.050 -0.944; H -2.356 -0.828 -1.080; H -2.629 -0.436 0.609"}}], "notes_on_the_results": {"remarks": ["The dimer is bridged by 2 nPr."]}, "run_times": ["search over shapes, conformers and spins, with the learned potential OrbMol-v2, 2 runs (41 to 82 atoms): 682 to 5,989 s each on 4 vCPUs (AMD EPYC).", "PBE0-D3(BJ) relaxations and vibrations, in the DFT code (82 atoms): 274 s on one H200.", "single points in four functionals, with PBE0's charges and bond orders, in the DFT code (82 atoms): 68 s on one H200.", "PBE0-D3(BJ) relaxations and vibrations, in the DFT code (41 atoms): 587 s on 16 vCPUs (AMD EPYC).", "single points in four functionals, with PBE0's charges and bond orders, in the DFT code (41 atoms): 300 s on 16 vCPUs (AMD EPYC).", "PBE0 single points without and with spin–orbit coupling, in the DFT code (82 atoms): 94 s on 32 vCPUs (Intel Xeon).", "PBE0 single points without and with spin–orbit coupling, in the DFT code (41 atoms): 36 s on 16 vCPUs (AMD EPYC)."]}